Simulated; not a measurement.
{"fragment": "BH", "formula": "BH", "covered_by": "F*, 16 in the cell, or 14.6 a nm²", "face": "Ir(211)", "about": "Part of a network of reactions for the thermal atomic layer deposition of Ir on itself. The slab was cut from the crystal at rev-vdW-DF2's lattice (a = 3.859 Å), and is 8.5 Å thick, with its lowest 50% of atoms held. It has (111) terraces three atoms wide, between (100) steps. In rev-vdW-DF2's tests of this slab with Cl, CO and an adatom, a finer k-mesh than the energies' moved an energy of adsorption by up to 0.008 eV (0.4%), a wider cell (where the site was the same) by 0.009 eV (0.5%), and more held layers by 0.02 eV (1.2%), where the percentages are of those energies' mean size.", "method": "Plane-wave PAW DFT in our DFT code. rev-vdW-DF2 made the structures and vibrations, from starts that learned potentials proposed, and r²SCAN+rVV10, optB88-vdW and RPBE are single points on those structures. optB88-vdW is close kin to rev-vdW-DF2, so their agreement shows little. RPBE has no dispersion, so it binds large fragments too weakly, to the slab and to each other. A star marks what is adsorbed. Energies are electronic, with no zero-point energy unless they say so. PET-MAD ran with D3 dispersion. The slab is Ir72, with its lowest 36 atoms held, in a cell of 1.09 nm² by 25 Å, with a dipole correction. Its k-mesh is 2×2 shifted for structures and 3×3 shifted for energies, which are extrapolated from a Gaussian smearing of 0.2 eV. Each energy had a search for lower electronic states. rev-vdW-DF2's also tested for a magnet, and the other methods have spin only where it found one. In a bond or a structure the slab's atoms are marked (s) and the layer's (l), and z is from the slab's highest atom under the layer alone. Atoms count as bonded within 1.22 times the sum of their covalent radii plus 0.1 Å, and hollows of different stacking aren't told apart. Wavenumbers are with the slab held still, so by the reduced mass the stretch of a bond to one of its atoms is too low, by up to about half where that atom is much the lighter. The layer is held still too, so the stretch of a heavy atom's bond to one of its light atoms can be several times too low. The layer's copies are spectators, and whatever the equation names is added to them. Every structure has that same count, which stay whole on the slab but are arranged anew, and its energy is taken against the layer alone, as its own search arranged it, which needn't be the lowest way. What is added can squeeze the spectators into the rest of a small cell, which can cost more than on a wide face at this coverage. Only a metal atom that is added, bare or in a complex, may bond to spectators, and not if one of its ligands is their like. Any other bond to one counts as another species, and so as another step. Whether such a layer would form, or last at a process's temperature, isn't tested here.", "the_layer_alone_in_rev-vdW-DF2": {"copies_by_their_bonds": {"F to 2 Ir": 10, "F to 1 Ir": 6}}, "known_errors": ["Against 9 binding energies of H, O and small molecules on Ru, Rh and Ir, derived from measurements, the mean absolute error was 0.33 eV (29% of the mean size) in rev-vdW-DF2, 0.49 (43%) in r²SCAN+rVV10, 0.33 (29%) in optB88-vdW and 0.29 (25%) in RPBE. In rev-vdW-DF2, all of them were too strong. RPBE's error is mostly that of NH₃ and two alkanes, which it binds too weakly or not at all. In rev-vdW-DF2, 7 differences between them of over 0.2 eV (0.61 on average) were 25% off, and 100% had the right sign. So rev-vdW-DF2 missed our pass mark (0.2 eV and 25%, with differences under 50% off and 85% right in sign). Trends between faces are barely tested. No measured case had a halogen, a precursor or a large ligand, or was on Mo or a compound.", "That check is of clean faces. Among spectators only two values were checked, water's binding among O on Ru and CO's barrier to burning among O on Rh (with 0.44 of a layer, against the measured 0.5), and the mean absolute error was 0.18 eV (20% of the mean size) in rev-vdW-DF2, 0.33 (37%) in r²SCAN+rVV10, 0.18 (21%) in optB88-vdW and 0.27 (30%) in RPBE. These are too few for a pass.", "A lower arrangement may exist. A fragment that is no step's reactant has seldom had such a start.", "Of 161 random states and tops on covered faces, a search twice as long from another seed found one lower by over 0.1 eV for 29 (18%), by 1.12 eV at most, and only a higher one for 25. It found one for 1 of the 2 that had none.", "In 14 random cases with no spin in the narrower cells, VASP's r²SCAN+rVV10 gave the saddles' heights over their two ends within 0.008 eV of this program's on average (1.0% of their mean size), and 0.04 eV at worst."], "search": "The learned potential PET-MAD relaxed 68 starts, and then 32 changes to the lowest. Some were set aside, as a spectator rose out of contact with the slab (39 starts); it bonded to a spectator (10 starts). Another learned potential relaxed the lowest again. DFT relaxed 2 of the proposed structures.", "reaction": "BH3(g) → BH* + H2(g)", "its_energy_eV": {"covered": {"rev-vdW-DF2": -1.39, "r²SCAN+rVV10": -1.79, "optB88-vdW": -1.24, "RPBE": -0.61, "range": "1.18 eV, 94% of their mean size (0.55 eV without RPBE)", "signs": "agree"}, "clean": {"rev-vdW-DF2": -2.54, "r²SCAN+rVV10": -2.78, "optB88-vdW": -2.33, "RPBE": -2.18}}, "rise_from_the_clean_face_eV": {"rev-vdW-DF2": 1.15, "r²SCAN+rVV10": 0.98, "optB88-vdW": 1.09, "RPBE": 1.58, "range": "0.60 eV, 50% of their mean size (0.17 eV without RPBE)", "signs": "agree"}, "in_rev-vdW-DF2": {"bonded": "B to 3 Ir", "bonded_on_the_clean_face": "B to 4 Ir", "bonds_to_the_slab_Å": {"B1–Ir(s)": [2.1, 2.1, 2.11]}, "own_bonds_Å": {"B1–H2": 1.19}, "bader_charge_e": 0.5, "bader_charges_e": {"B1": 0.98, "H2": -0.48}, "work_function_eV": {"the_layer_alone": 7.88, "with_it": 7.58}, "wavenumbers_cm-1": "321 331 574 622 640 2620", "to_the_nearest_spectators_Å": ["B1–F(l) 3.02", "B1–F(l) 3.03", "B1–F(l) 3.03"], "structure_Å": "B1 0.00 0.00 1.08; H2 -0.32 -0.39 2.16; Ir(s) -0.50 -0.60 -0.89; Ir(s) -0.21 1.82 0.07; Ir(s) 1.83 0.16 0.06; F(l) 1.29 -2.73 1.02; F(l) 2.90 -0.70 1.61; F(l) -2.94 0.72 1.02"}, "run_times": ["a search for a fragment's layers with the learned potential PET-MAD (98 atoms): 3,313 s on 16 vCPUs (AMD EPYC).", "anneals by molecular dynamics, and relaxations with a learned potential, and not DFT (88 atoms): 56 s on one shared H100.", "relaxations with a learned potential, and not DFT, 2 runs (88 to 90 atoms): 1 to 2 s each on one shared H100.", "rev-vdW-DF2 relaxation of a slab in our DFT code, 7 runs (88 to 90 atoms): 72 to 291 s each on 16 vCPUs (AMD EPYC, Intel Xeon).", "rev-vdW-DF2 single point on a slab in our DFT code, with a search for lower electronic states, 3 runs (88 to 90 atoms): 56 to 767 s each on 16 vCPUs (AMD EPYC, Intel Xeon).", "a search for a fragment's poses with the learned potential PET-MAD (74 atoms): 91 s on 16 vCPUs (AMD EPYC).", "a search for a fragment's poses among spectators with the learned potential PET-MAD (90 atoms): 784 s on 16 vCPUs (AMD EPYC).", "r²SCAN+rVV10 single point on a slab in our DFT code, with a search for lower electronic states, 2 runs (88 to 90 atoms): 198 to 292 s each on 16 vCPUs (AMD EPYC).", "optB88-vdW single point on a slab in our DFT code, with a search for lower electronic states, 2 runs (88 to 90 atoms): 119 to 127 s each on 16 vCPUs (Intel Xeon).", "RPBE single point on a slab in our DFT code, with a search for lower electronic states, 2 runs (88 to 90 atoms): 63 to 145 s each on 16 vCPUs (AMD EPYC, Intel Xeon).", "rev-vdW-DF2 force constants of an adsorbate by finite differences in our DFT code (90 atoms): 270 s on 16 vCPUs (AMD EPYC)."]}